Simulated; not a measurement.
{"formula": "Pd6ZnAs", "space_group": "P4/mmm", "property": "optical response and colour of a metal", "method": {"name": "r²SCAN", "program": "dft", "known_error": "In our tests on 21 metals, its reflectance near 633 nm missed the measured one by 4 percentage points in the median, but by 19 to 28 in copper, TiN and AuAl₂, and in an earlier test by 38 in VN."}, "notes": ["The spectrum is that of independent particles, without local fields or spin–orbit coupling. The free electrons' damping isn't calculated, but taken as 0.1 eV. The transitions between bands are smeared by 0.1 eV, and their lifetimes, which would smooth peaks and dips, are left out.", "A reflectance is a flat surface's at normal incidence, and the colour is that of its mirror reflection in daylight. They and ε are means over polarisations. The film is free-standing and has that mean ε, and the sunlight is AM1.5G. The sphere is far smaller than the wavelength, and a value for a range is a mean over photon energy.", "The lowest plasmon is taken as the first energy at which ε₁ rises through zero with an ε₂ under 2, or under 5 if that zero is sharp."], "structure": {"cell": {"a": 3.877, "c": 7.87}, "sites": [["Pd", "1a", 0, 0, 0], ["Pd", "1b", 0, 0, 0.5], ["Pd", "4i", 0, 0.5, 0.2488], ["Zn", "1c", 0.5, 0.5, 0], ["As", "1d", 0.5, 0.5, 0.5]], "relaxed_in": "r²SCAN", "starting_structure": "a guess, made by putting other elements into a structure that a learned potential had relaxed, and scaling its cell"}, "values": {"unscreened_plasma_energy_of_free_electrons_eV": 3.84, "least_unscreened_plasma_energy_over_polarisations_eV": 3.78, "polarisation_of_plasmon_and_onset": "none, as they are those of the mean ε", "lowest_plasmon_eV": null, "interband_onset_eV": null, "reflectance_percent": {"450 nm": 64, "550 nm": 65, "633 nm": 66, "650 nm": 66}, "permittivity_at_633_nm": {"ε1": -6.7, "ε2": 34}, "interband_ε2": {"0.5 eV": 39, "0.75 eV": 46, "1 eV": 52, "1.25 eV": 47, "1.5 eV": 43, "2 eV": 33, "3 eV": 15, "5 eV": 6.1}, "plasmonic_quality_−ε1/ε2_at_633_nm": 0.2, "colour_CIELAB": {"L*": 85, "a*": 0, "b*": 1, "C*": 1}, "sunlight_absorbed_by_an_opaque_piece_percent": 35, "daylight_through_a_10_nm_film_percent": 14, "width_of_hyperbolic_range_eV": 0.0, "absorption_of_a_small_sphere_in_water_um2_per_um3": {"400 to 700 nm": 11, "700 to 1350 nm": 3.1}, "mean_interband_ε2_from_800_to_2500_nm": 46}, "ground_state": {"method": "r²SCAN", "program": "dft", "energy_above_hull_meV_per_atom": 101, "magnetic_order": "none"}, "notes_on_the_results": {"notes": ["The free electrons' plasma energy is 3.84 eV (3.8 across c and 4.0 along c). The mean ε₁ first rises through zero at 0.50 eV, but with an ε₂ of 50 that is too damped to count as a plasmon. The mean ε has no plasmon up to 24 eV.", "Up to 8 eV, the mean ε₂ of the transitions between bands has a local peak of 52 at 1.0 eV. It is already over 1 at 0.3 eV, the lowest energy that is looked at, so no onset is given.", "At 633 nm, by axis, ε is −10 + 31i across c and 0.25 + 38i along c. Depending on the polarisation, it reflects 67% across c and 63% along c, a contrast of 3 points by the unrounded values.", "The absorption of a small sphere of it in water has no strong, clear peak between 0.5 and 5 eV, but rises to 84 μm² per μm³ by 5 eV. The sphere's plasmon needs ε₁ near −3.5 and a small ε₂.", "From 1.61 eV to 1.96 eV, ε₁ is negative for one polarisation and positive for another, and that is the widest of several such stretches. But to count as hyperbolic it has to be larger in size than ε₂ in both, and no such range is 0.05 eV wide. Within that stretch it comes nearest at 1.84 eV, where ε is −10 + 36i across c and 4.2 + 34i along c."]}, "run_times": {"this_property": ["r²SCAN single point with independent-particle optics (8 atoms, 486 k-points, 136 bands, k·p interpolation between the k-points): 1.8 min on 4 vCPUs (AMD EPYC)."]}}